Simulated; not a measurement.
{"formula": "Na2InCrSe4", "space_group": "P2/m", "property": "relaxed structure and formation energy", "method": {"name": "r²SCAN", "program": "dft", "known_error": "On compounds other than oxides and halides in our tests, it missed measured formation enthalpies by 0.06 eV per atom and volumes by 1.6% on average. Its competing phases and elements may have used any of our builds. Put on one zero, their energies agreed within 0.13 meV per atom in nine of ten, but about one magnetic run in fifty ended in another state."}, "notes": ["A learned potential took the relaxation's first steps, and DFT finished it. No distortion of lower symmetry was looked for, except any that an order of spins or orbitals brings, so the crystal may be unstable against one.", "The hull is built from a list of measured and predicted phases of these elements, in the same method. Most of those were relaxed by a learned potential and then loosely by DFT, which in a few left the potential's cell as it was.", "In our tests the cohesive energies of 22 transition metals missed by 0.4 eV per atom on average, and a compound carries its elements' errors in proportion.", "A label such as Na1 counts that element's sites, in the structure's order.", "Our list of phases has no other structure of this formula, so none was compared.", "Its gap is called direct or indirect in the zone of the magnetic cell, which is twice as large as the crystal's primitive cell and folds its bands.", "r²SCAN can choose the wrong magnetic order, or give one to a crystal that really has none."], "caution": "Some of these results are doubtful; see the notes after them.", "values": {"formation_energy_eV_per_atom": -1.037, "energy_above_hull_meV_per_atom": 21, "cohesive_energy_eV_per_atom": 3.31, "band_gap_eV": 1.29, "gap_is_direct": false, "least_direct_gap_eV": 1.48, "density_g_per_cm3": 4.88, "volume_Å3_per_atom": 22.48, "magnetic_order": "antiferromagnetic", "kind_of_order_is_decided_in_this_method": true, "net_moment_μB_per_formula_unit": 0.0, "dimensions_of_bonding": 3, "is_polar": false, "nearest_neighbours_Å": {"Cr–Se": 2.6, "In–Se": 2.74, "Na–Se": 2.93}, "neighbours": {"Na1": "6 Se (4 at 3.05 and 2 at 3.06 Å) [NaSe₆ octahedron, angles 79 to 101°]", "Na2": "6 Se (4 at 2.93 and 2 at 2.94 Å) [NaSe₆ octahedron, angles 78 to 102°]", "In": "6 Se (4 at 2.74 and 2 at 2.75 Å) [InSe₆ octahedron, angles 84 to 96°]", "Cr": "6 Se (2 at 2.60 and 4 at 2.61 Å) [CrSe₆ octahedron, angles 84 to 96°]", "Se1": "1 Cr at 2.60 Å, 2 In at 2.74 Å and 3 Na (2 at 2.93 and 1 at 3.06 Å)", "Se2": "2 Cr at 2.61 Å, 1 In at 2.75 Å and 3 Na (1 at 2.94 and 2 at 3.05 Å)"}, "shortest_distances_of_other_pairs_Å": {"Na–Na": 3.88, "In–In": 3.88, "Cr–Cr": 3.88, "In–Cr": 3.89}, "lowest_mixture_of_other_formulas": [{"formula": "NaCrSe2", "space_group": "R-3m", "share_of_atoms": 0.5, "formation_energy_eV_per_atom": -1.105, "structure_is_from": "the Materials Project"}, {"formula": "NaInSe2", "space_group": "R-3m", "share_of_atoms": 0.5, "formation_energy_eV_per_atom": -1.011, "structure_is_from": "the Materials Project"}], "energy_above_that_mixture_meV_per_atom": 21}, "structure": {"cell": {"a": 6.743, "b": 3.883, "c": 7.228, "beta": 108.13}, "sites": [["Na", "1a", 0, 0, 0], ["Na", "1e", 0.5, 0.5, 0], ["In", "1f", 0, 0.5, 0.5], ["Cr", "1g", 0.5, 0, 0.5], ["Se", "2m", 0.2549, 0, 0.7161], ["Se", "2n", 0.2799, 0.5, 0.293]], "relaxed_in": "r²SCAN", "before_relaxation": {"source": "a calculated one from the Alexandria database", "space_group": "P2/m", "cell": {"a": 6.8, "b": 3.912, "c": 7.297, "beta": 108.15}, "sites": [["Na", "1a", 0, 0, 0], ["Na", "1e", 0.5, 0.5, 0], ["In", "1f", 0, 0.5, 0.5], ["Cr", "1g", 0.5, 0, 0.5], ["Se", "2m", 0.2573, 0, 0.7145], ["Se", "2n", 0.2833, 0.5, 0.296]]}}, "notes_on_the_results": {"notes": ["Through its 6 Se, Na1 shares edges with 6 Na, 4 In and 2 Cr, and corners with 6 Cr. Through its 6 Se, Na2 shares edges with 6 Na, 2 In and 4 Cr, and corners with 6 In. Through its 6 Se, In shares edges with 6 Na, 2 In and 4 Cr, and corners with 6 Na. Through its 6 Se, Cr shares edges with 6 Na, 4 In and 2 Cr, and corners with 6 Na.", "The formation energy is relative to bcc Na, tetragonal In, antiferromagnetic bcc Cr and trigonal Se.", "Without a U, the gap in r²SCAN of a compound with moments on an open d shell can be several times too narrow."]}, "run_times": {"relaxation_and_ground_state": ["The learned potential PET-OMat, first guess at the structure, which DFT may not use (8 atoms): 10 s on 4 vCPUs (Intel Xeon).", "r²SCAN single point, 13 runs: from 7 s (8 atoms, 72 k-points, light settings) to 22 s (16 atoms, 40 k-points, spin-polarised, light settings) on 4 vCPUs (Intel Xeon), summing to 3.3 min.", "r²SCAN single point, 4 runs (spin-polarised): from 17 s (8 atoms, 210 k-points) to 30 s (8 atoms, 256 k-points) on 16 vCPUs (Intel Xeon), summing to 84 s.", "r²SCAN relaxation (8 atoms, 96 k-points, spin-polarised, 5 steps): 15 s on 16 vCPUs (Intel Xeon).", "r²SCAN single point with band energies, 2 runs (16 atoms, 120 k-points, spin-polarised): 35 s (bands at 69 k-points) and 36 s (bands at 27 k-points) on 16 vCPUs (Intel Xeon).", "Together these used 59 vCPU-minutes."]}}